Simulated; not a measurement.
{"formula": "K2TeI4Cl2", "space_group": "C2/m", "property": "Bader charges", "method": {"name": "r²SCAN+rVV10, with Bader's analysis of the density", "program": "our DFT code", "known_error": "In our tests on over 100 crystals, our DFT code's and VASP's mean charges of an element differed by 0.01 e in the median, and by about 0.3 e at most, in perchlorates, where our DFT code's match a calculation with all the electrons."}, "notes": ["A Bader charge is not an oxidation state: in a salt it's usually smaller, and in an alloy it also counts how the atoms share the space.", "Our own script averages the atoms' charges, and gives any maximum of the density on a bond between two like atoms of a non-metal or metalloid to those atoms.", "The values leave out spin–orbit coupling.", "The remaining notes are on the crystal's structure and ground state.", "The gap of a halide in r²SCAN+rVV10 is typically 25 to 35% too narrow, by our tests.", "With spin–orbit coupling a gap in r²SCAN+rVV10 is usually too narrow, so it needn't be nearer the real one than the gap without."], "values": {"mean_charges_e": {"K": 0.87, "Te": 1.22, "I": -0.43, "Cl": -0.62}, "mean_basin_volumes_Å3": {"K": 24.2, "Te": 20.7, "I": 49.0, "Cl": 33.4}}, "structure": {"cell": {"a": 13.03, "b": 8.097, "c": 8.088, "beta": 128.96}, "sites": [["K", "4i", 0.2504, 0, 0.7921], ["Te", "2a", 0, 0, 0], ["I", "8j", 0.0388, 0.2556, 0.2923], ["Cl", "4i", 0.2461, 0, 0.1802]], "relaxed_in": "r²SCAN+rVV10", "starting_structure": "a calculated one, made by putting other elements into a structure from the Materials Project or the Crystallography Open Database and relaxing it with the learned potential PET-OMat"}, "ground_state": {"method": "r²SCAN+rVV10", "program": "our DFT code", "energy_above_hull_meV_per_atom": 33, "magnetic_order": "none"}, "run_times": {"this_property": ["Our DFT code, r²SCAN+rVV10 single point with Bader charges (9 atoms, 5×5×5 k-mesh): 33 s on 4 vCPUs (Intel Xeon)."]}}